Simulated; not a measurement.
{"formula": "AlSiTe", "space_group": "R-3m", "property": "one free layer's structure and bands, and the energy to peel it off the crystal", "method": {"name": "r²SCAN+rVV10, with HSE06 for the gap that is marked so", "program": "dft", "known_error": "In our tests its exfoliation energies lay within the wide scatter of measurements for three crystals and 35% under the one measurement for a fourth, the gaps of 11 monolayers were on average a fifth narrower than tunnelling spectra give on a substrate (which itself narrows them), and the ionisation energies of three dichalcogenides were within 0.15 eV of the usual values on a substrate, so that with the narrow gaps their affinities came out 0.4 to 0.6 eV too large, while wide-gap BN's ionisation energy was 1.5 eV too small. Those tests were all without HSE06."}, "notes": ["The layer's other figures leave out spin–orbit coupling.", "The shortest contact between the crystal's layers is Te–Te.", "The layer was relaxed with about 14 Å of vacuum between its images, keeping its symmetry, and wasn't tested for distortions or unstable vibrations. Its cell is converged to about 0.3% by its stress, with any steps made between relaxations in fixed cells.", "The space group and the ground state are the bulk crystal's, as are the sizes of the errors in the later notes, though their warnings about the method hold for the layer too.", "The remaining notes are on the crystal's structure and ground state.", "Without spin–orbit coupling, a narrow gap in r²SCAN+rVV10 of a compound of Sb, Te, Hg or Tl can be too wide as well as too narrow."], "caution": "Some of these results are doubtful; see the notes after them.", "structure": {"free_layer": {"layer_group_in_its_standard_setting": "p-3m1", "cell": {"a": 3.993, "b": 3.993, "gamma": 120.0}, "columns": ["element", "x", "y", "height_Å"], "atoms": [["Al", 0.3333, 0.6667, -2.798], ["Al", 0.6667, 0.3333, 2.798], ["Si", 0.3333, 0.6667, -0.367], ["Si", 0.6667, 0.3333, 0.367], ["Te", 0.0, 0.0, -4.09], ["Te", 0.0, 0.0, 4.09]], "relaxed_in": "r²SCAN+rVV10"}, "bulk_crystal": {"cell": {"a": 3.993, "c": 35.346}, "sites": [["Al", "6c", 0, 0, 0.2458], ["Si", "6c", 0, 0, 0.177], ["Te", "6c", 0, 0, 0.3842]], "relaxed_in": "r²SCAN+rVV10", "starting_structure": "a calculated one, made by putting other elements into a structure from the Materials Project or the Crystallography Open Database and relaxing it with the learned potential PET-OMat"}}, "values": {"exfoliation_energy_meV_per_Å2": 15.3, "exfoliation_energy_meV_per_atom": 35, "layer_band_gap_eV": 1.75, "layer_gap_is_direct": false, "layer_least_direct_gap_eV": 2.11, "layer_valence_top_at": "a point 0.1 of the way from Γ to K", "layer_conduction_bottom_at": "a point 0.9 of the way from Γ to M", "layer_band_gap_hse06_eV": 2.14, "layer_band_gap_with_spin_orbit_eV": 1.72, "layer_ionisation_energy_eV": 5.12, "layer_electron_affinity_eV": 3.36, "layer_magnetic_order": "none", "layer_thickness_between_outermost_nuclei_Å": 8.18, "layer_strain_when_freed_percent": 0.0, "layer_spacing_in_the_crystal_Å": 11.78, "shortest_contact_between_layers_Å": 4.27}, "ground_state": {"method": "r²SCAN+rVV10", "program": "dft", "energy_above_hull_meV_per_atom": 0, "magnetic_order": "none"}, "notes_on_the_results": {"notes": ["Where the edges lie is less sure than the gap, since other valleys may come close.", "In HSE06, by the DFT code, at the same positions and without spin–orbit coupling, the layer's gap is 2.14 eV, indirect by 0.35 eV. The crystal's gap in HSE06 is 1.49 eV.", "In the DFT code's r²SCAN+rVV10, the layer's gap is 1.72 eV with spin–orbit coupling and 1.75 eV without."]}, "run_times": {"this_property": ["r²SCAN+rVV10 single point, 7 runs (6 atoms): from 5 s to 8 s (both of those: 108 k-points) on 4 vCPUs (AMD EPYC), summing to 43 s.", "r²SCAN+rVV10 relaxation in a fixed cell (6 atoms, 36 k-points, cell with vacuum, 5 steps): 8 s on 4 vCPUs (AMD EPYC).", "r²SCAN+rVV10 single point with band energies, 12 runs (6 atoms, 36 k-points, cell with vacuum): from 6 s (bands at 12 k-points) to 12 s (bands at 50 k-points) on 4 vCPUs (AMD EPYC), summing to 1.7 min.", "HSE06 single point with band energies, 2 runs (6 atoms): 16 s (36 k-points, bands at 3 k-points, cell with vacuum) and 27 s (98 k-points, bands at 1 k-point) on 16 vCPUs (AMD EPYC).", "r²SCAN+rVV10+SOC single point with band energies (6 atoms, 25 k-points, bands at 12 k-points, cell with vacuum): 9 s on 16 vCPUs (AMD EPYC).", "Together these used 24 vCPU-minutes."]}}